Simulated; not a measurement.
{"formula": "BaAu2GaSn", "space_group": "P4/nmm", "property": "Mössbauer parameters", "of": {"nucleus": "119Sn"}, "method": {"name": "r²SCAN", "program": "dft", "known_error": "In our tests its isomer shifts missed 27 measured ones by 0.12 mm/s on average, and its splittings were typically a quarter off, and too large for tin(II)."}, "notes": ["The parameters are for atoms at rest. Velocities are for the γ ray of 23.87 keV. The splitting has the sign of eQVzz, for the excited level's tabulated quadrupole moment Q of −132 mb (Stone, IAEA, INDC(NDS)-0833, 2021).", "The isomer shift is against CaSnO₃ or SnO₂, from the density at the nucleus by a straight line that is fitted to the measured shifts of 27 sites. How well it ranks similar crystals hasn't been tested.", "Spin–orbit coupling is left out, which can move the gradients at and beside Au and Sn. In our tests it moved some heavy elements' by next to nothing, and Bi's in Bi₂Se₃ by over half."], "values": {"sites": {"Sn": {"isomer_shift_mm_per_s": 2.25, "quadrupole_splitting_mm_per_s": 1.19, "Vzz_1e21_V_per_m2": -14.4, "asymmetry": 0, "Vzz_axis": "along c"}}}, "structure": {"origin_choice": 2, "cell": {"a": 4.785, "c": 10.704}, "sites": [["Ba", "2c", 0.25, 0.25, 0.2394], ["Au", "2a", 0.75, 0.25, 0], ["Au", "2c", 0.25, 0.25, 0.6494], ["Ga", "2c", 0.25, 0.25, 0.892], ["Sn", "2b", 0.75, 0.25, 0.5]], "relaxed_in": "r²SCAN", "starting_structure": "a calculated one from the Open Quantum Materials Database"}, "ground_state": {"method": "r²SCAN", "program": "dft", "energy_above_hull_meV_per_atom": 0, "magnetic_order": "none"}, "notes_on_the_results": {"notes": ["By Löwdin's projections, Sn's valence shell holds 1.54 s and 2.74 p electrons, of which the p orbital along the axis of Vzz holds 1.05 electrons, and the two across it 0.85 each on average. These counts move charge from anions to cations, so they compare only between sites with like neighbours, and to about 0.03 electron. In our tests such counts followed large changes of a gradient, but not always those of about 10%. In a few test crystals an s electron was worth about +3.6 mm/s of shift, and a p electron −0.4."]}, "run_times": {"this_property": ["r²SCAN single point with electric field gradients, 2 runs (10 atoms): 11 s (768 k-points) and 23 s (1,620 k-points) on 16 vCPUs (AMD EPYC).", "r²SCAN single point (10 atoms, 384 k-points): 32 s on 4 vCPUs (AMD EPYC).", "Together these used 11 vCPU-minutes."]}}